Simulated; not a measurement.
{"formula": "MgNb3S6", "space_group": "P6_322", "property": "band gap", "method": {"name": "HSE06, without phonons or spin–orbit coupling", "program": "dft", "known_error": "In our tests HSE06 closed several narrow gaps, of up to 0.3 eV, and an optical one of 0.75 eV. A zero can also be false where the real crystal has a lower symmetry."}, "notes": ["The calculation keeps the crystal's symmetry, so it could miss a gap that needs orbitals or charges to order, or atoms to pair."], "structure": {"cell": {"a": 5.822, "c": 12.894}, "sites": [["Mg", "2c", "1/3", "2/3", 0.25], ["Nb", "2a", 0, 0, 0], ["Nb", "4f", "1/3", "2/3", 0.502], ["S", "12i", -0.0001, 0.3322, 0.3793]], "relaxed_in": "r²SCAN", "starting_structure": "a guess, made by putting other elements into another crystal's structure, and relaxing or resizing it with learned potentials"}, "values": {"band_gap_eV": 0.0}, "ground_state": {"method": "r²SCAN", "program": "dft", "energy_above_hull_meV_per_atom": 0, "band_gap_eV": 0.0, "magnetic_order": "none"}, "run_times": {"this_property": ["HSE06 single point with band energies (20 atoms, 75 k-points, bands at 7 k-points): 93 s on 16 vCPUs (AMD EPYC).", "HSE06 single point (20 atoms, 75 k-points): 26 s on 16 vCPUs (AMD EPYC).", "Together these used 32 vCPU-minutes."]}}